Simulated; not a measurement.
{"formula": "La6As2TeS3", "space_group": "C2/m", "property": "plasma frequency and Fermi velocity", "method": {"name": "r²SCAN+rVV10", "program": "The DFT code and BoltzTraP2 26.3.1", "known_error": "In our tests on 28 metals, its plasma frequencies missed the measured ones by 13% in the median and were mostly too high, most of all in the magnets Fe and FeSn, at 1.7 and 2.6 times the measured."}, "notes": ["BoltzTraP2 interpolated the bands from 10969 irreducible k-points. The sums over the Fermi surface are at 300 K, without spin–orbit coupling. The plasma frequency is Drude's, unscreened. All electrons are taken to have one mean free path λ, which isn't calculated. Correlations that make electrons heavier are left out."], "values": {"plasma_frequency_eV": 3.22, "rms_fermi_velocity_1e5_m_per_s": 5.13, "resistivity_times_mean_free_path_1e-16_ohm_m2": 25.6, "lowest_plasma_frequency_eV": 2.94, "highest_plasma_frequency_eV": 3.36, "resistivity_times_mean_free_path_along_best_axis_1e-16_ohm_m2": 23.9, "resistivity_times_mean_free_path_along_worst_axis_1e-16_ohm_m2": 29.9}, "structure": {"cell": {"a": 18.666, "b": 4.292, "c": 8.593, "beta": 102.82}, "sites": [["La", "4i", 0.1664, 0, 0.5843], ["La", "4i", 0.1747, 0, 0.0873], ["La", "4i", 0.4999, 0, 0.2725], ["As", "4i", 0.3333, 0, 0.6674], ["Te", "2a", 0, 0, 0], ["S", "2c", 0, 0, 0.5], ["S", "4i", 0.3354, 0, 0.1667]], "relaxed_in": "r²SCAN+rVV10", "starting_structure": "a calculated one from the Alexandria database"}, "ground_state": {"method": "r²SCAN+rVV10", "program": "dft", "energy_above_hull_meV_per_atom": 29, "magnetic_order": "none"}, "notes_on_the_results": {"notes": ["The plasma frequency is 3.36 eV along b, 3.34 at 2° from [10−1] and 2.94 at 25° from the normal to the ab plane, with a root mean square of 3.22. On their own k-mesh, these sums have 0.42 states per eV and atom at the Fermi level.", "The resistivity times λ is 23.9 × 10⁻¹⁶ Ω m² along b, 23.9 along [10−1] and 29.9 at 23° from the normal to the ab plane, with a harmonic mean of 25.6."]}, "run_times": {"this_property": ["r²SCAN+rVV10 single point with band energies, 19 runs (12 atoms, 162 k-points): from 11 s (bands at 176 k-points) to 93 s (bands at 1,567 k-points) on 16 vCPUs (AMD EPYC), summing to 18 min.", "BoltzTraP2, band interpolation and Boltzmann transport, 4 runs (12 atoms, 6 bands): from 3 s (69 irreducible k-points) to 8 s (1,171 irreducible k-points) on 4 vCPUs (AMD EPYC), summing to 19 s.", "BoltzTraP2, band interpolation and Boltzmann transport, 2 runs (12 atoms, 6 bands): 2.0 min (4,057 irreducible k-points) and 10 min (10,969 irreducible k-points) on 32 vCPUs (AMD EPYC).", "Together these used 11 vCPU-hours."]}}